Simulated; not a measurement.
{"formula": "Sm4GaSbS9", "space_group": "Aea2", "property": "the gap in a hybrid that is tuned to an exact condition in this crystal", "method": {"name": "an optimally tuned hybrid, starting from the crystal as relaxed in r²SCAN", "program": "Our DFT code; Quantum ESPRESSO 7.5 and the patched development version 8.0dev_s227 for the tuning; Wannier90 4.0.3", "run_in": "an optimally tuned hybrid", "in_general": "It is a PBE-based variant of Wing et al.'s hybrid (arXiv:2012.03278). Exact exchange has a share 1/ε∞ at long range. At short range it is tuned until removing an electron from a valence Wannier function costs its level's depth. Elements beyond Ni bring spin–orbit coupling. On 16 simple solids' measured cells, ours missed measured gaps by 0.13 eV on average, 0.4 at worst, allowing for omitted zero-point motion. Quantum ESPRESSO gives the energies, Wannier90 the function, pydefect the images' term and our DFT code the bands. Our own scripts find the share and the function's level and spread, and take spin–orbit coupling and off-mesh edges from a simpler hybrid.", "caveats": ["With r²SCAN's permittivity in place of a hybrid's, this version's gaps lay 0.1 eV under the published method's on average in 16 solids, and 0.3 eV under at most.", "Our PAW files hold the 4f electrons of Sm in the core, as those of a trivalent ion, so its 4f moments and levels are left out unless a method treats that shell by name."]}, "notes": ["The crystal as relaxed in r²SCAN was calculated, with no atom moved, in a hybrid based on PBE whose share of exact exchange changes smoothly with the distance between electrons, from one value to another, and is half-way at 1.3 Å. That distance, set by a range parameter of 0.2 per bohr, is held fixed. Quantum ESPRESSO and Wannier90 tuned the share, and our DFT code gave the bands.", "The 4f electrons of Sm are held in the core, so this is the gap between the other bands, and any 4f level inside it is missed. The hybrid's stated error wasn't measured on such crystals.", "Our DFT code can't include spin–orbit coupling with that core, and with Sb present the coupling may narrow the gap, by anything from next to nothing to some tenths of an eV or more."], "structure": {"cell": {"a": 13.695, "b": 14.084, "c": 14.335}, "sites": [["Sm", "8b", 0.1, 0.1726, 0], ["Sm", "8b", 0.1042, 0.1105, 0.45], ["Sm", "8b", 0.1836, 0.1663, 0.7178], ["Sm", "8b", 0.1864, 0.391, 0.4904], ["Ga", "8b", 0.0917, 0.3956, 0.2271], ["Sb", "8b", 0.1137, 0.4218, 0.7636], ["S", "4a", 0, 0, 0.0067], ["S", "4a", 0, 0, 0.6375], ["S", "8b", 0.0081, 0.1922, 0.8203], ["S", "8b", 0.0692, 0.2533, 0.5752], ["S", "8b", 0.0806, 0.0927, 0.2533], ["S", "8b", 0.1001, 0.4094, 0.9342], ["S", "8b", 0.1883, 0.303, 0.1328], ["S", "8b", 0.1986, 0.4863, 0.3133], ["S", "8b", 0.2454, 0.2332, 0.3853], ["S", "8b", 0.2473, 0.0581, 0.0702]], "relaxed_in": "r²SCAN", "starting_structure": "a measured one from the Crystallography Open Database"}, "values": {"band_gap_by_the_optimally_tuned_hybrid_in_eV": 3.43, "excess_of_the_least_direct_gap_over_the_band_gap_by_the_optimally_tuned_hybrid_in_eV": 0.04, "tuned_share_of_exact_exchange_at_short_range_in_%": 30, "spread_of_the_Wannier_function_that_it's_tuned_on_in_Å²": 2.51}, "notes_on_the_results": {"notes": ["At long range the share is 14.0%, the inverse of the electronic permittivity, which by perturbation theory in r²SCAN is 7.15, the mean of the principal values 6.75, 7.09 and 7.60.", "The share at short range was tuned on a Wannier function of the topmost isolated valence bands (26 per formula unit). Of the functions nearest to S, which make up 98% of the levels near the valence top, it had the highest mean level in a first trial. Its centre is at S, and its spread is 2.51 Å².", "In exact theory, taking an electron out of the highest filled level costs just that level's depth. A solid's bands are too spread out to show whether a hybrid obeys this, so it is asked of the function. In a cell of 60 atoms, with 0.25 eV added for the hole's periodic images, taking the electron out cost 0.08 eV more than the depth at a share of 26%, and within 0.01 eV of the depth at a share of 30%. A straight line through those gives the tuned share, 30.0%. An error of a tenth in the images' term would move that by 1.3 points.", "Band gap in the tuned hybrid, without spin–orbit coupling: 3.43 eV, indirect, from a point near k = (0.33, 0, 0) to Γ. At their nearest, the two edges' k-points lie 0.15 Å⁻¹ apart. The least direct gap is 3.47 eV, at a point near k = (0.33, 0, 0). Here k is in the reciprocal axes of the conventional cell."]}, "run_times": {"this_calculation": ["Our DFT code, r²SCAN DFPT permittivity and Born charges with their ground state (60 atoms, 16 k-points, 72-point k-mesh for the field's response in a reduced basis): 38 min on 32 vCPUs (Intel Xeon).", "pydefect, image-charge correction: 2 s on 4 vCPUs (Intel Xeon).", "Our DFT code, PBE-based global hybrid single point with band energies (60 atoms, 4 k-points, bands at 4 k-points): 16 min on 32 vCPUs (Intel Xeon).", "Our DFT code, range-separated hybrid single point (60 atoms, 4 k-points): 4.4 min on 32 vCPUs (AMD EPYC)."]}}